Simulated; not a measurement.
{"formula": "CaMoO3", "space_group": "C2/c", "property": "electric field gradients and quadrupole couplings", "method": {"name": "r²SCAN+U (U = 2.7 eV on Mo)", "program": "dft", "known_error": "In our tests on 74 crystals, none a known magnet or with a U, 83 quadrupole couplings lay typically 10% from the measured ones, but small ones can be far off, and in four salts with nearly degenerate d orbitals Fe's Mössbauer splittings were mostly 1.6 to 3 times too large."}, "notes": ["The gradients are for atoms at rest. Vzz is the tensor's principal value of largest size. A coupling is the size of eQVzz/h, for the isotope's tabulated quadrupole moment Q (Stone, IAEA, INDC(NDS)-0833, 2021). A site's number counts its element's sites in the structure's order.", "The remaining notes are on the crystal's structure and ground state.", "The gap in r²SCAN+U may be too narrow, but a U on Mo or W can also open a gap in a crystal that is really a metal.", "r²SCAN+U can choose the wrong magnetic order, or give one to a crystal that really has none."], "caution": "Some of these results are doubtful; see the notes after them.", "values": {"sites": {"Ca": {"Vzz_1e21_V_per_m2": -3.25, "asymmetry": 0.67, "isotope": "43Ca", "quadrupole_coupling_size_MHz": 3.21, "highest_NQR_line_MHz": 0.655}, "Mo1": {"Vzz_1e21_V_per_m2": 7.04, "asymmetry": 0.47, "isotope": "95Mo", "quadrupole_coupling_size_MHz": 3.74, "highest_NQR_line_MHz": 1.08}, "Mo2": {"Vzz_1e21_V_per_m2": 1.78, "asymmetry": 0.68, "isotope": "95Mo", "quadrupole_coupling_size_MHz": 0.944, "highest_NQR_line_MHz": 0.263}, "O1": {"Vzz_1e21_V_per_m2": 4.74, "asymmetry": 0.77, "Vzz_axis": "at 16° to its shortest bond (to Mo)", "isotope": "17O", "quadrupole_coupling_size_MHz": 2.93, "highest_NQR_line_MHz": 0.805}, "O2": {"Vzz_1e21_V_per_m2": 2.18, "asymmetry": 0.86, "Vzz_axis": "towards a neighbouring Mo", "isotope": "17O", "quadrupole_coupling_size_MHz": 1.35, "highest_NQR_line_MHz": 0.366}, "O3": {"Vzz_1e21_V_per_m2": 4.29, "asymmetry": 0.79, "Vzz_axis": "at 14° to its shortest bond (to Mo)", "isotope": "17O", "quadrupole_coupling_size_MHz": 2.65, "highest_NQR_line_MHz": 0.727}}}, "structure": {"cell": {"a": 9.697, "b": 5.569, "c": 9.579, "beta": 109.68}, "sites": [["Ca", "8f", 0.1344, 0.2243, 0.6333], ["Mo", "4c", 0.25, 0.25, 0], ["Mo", "4e", 0, 0.2577, 0.25], ["O", "8f", 0.076, 0.2369, 0.0687], ["O", "8f", 0.1538, 0.4792, 0.8507], ["O", "8f", 0.1641, 0.0117, 0.3524]], "relaxed_in": "r²SCAN+U (U = 2.7 eV on Mo)", "starting_structure": "a calculated one from the Alexandria database"}, "ground_state": {"method": "r²SCAN+U", "program": "dft", "energy_above_hull_meV_per_atom": 31, "magnetic_order": "antiferromagnetic"}, "notes_on_the_results": {"notes": ["By Löwdin's projections, O1's p orbital along the axis of Vzz holds 1.59 electrons, and the two across it 1.72 each on average; O2's p orbital along the axis of Vzz holds 1.61 electrons, and the two across it 1.68 each on average; O3's p orbital along the axis of Vzz holds 1.60 electrons, and the two across it 1.72 each on average. These counts move charge from anions to cations, so they compare only between sites with like neighbours, and to about 0.03 electron. In our tests an imbalance of under 0.2 electron followed the gradient poorly.", "The gradients are those of the magnetic state, whose order, uneven filling of the orbitals or slight distortion can give a site a gradient or an asymmetry that the structure's symmetry forbids. Where it makes a site's atoms differ, the largest is given. Vzz runs from +2.03 to +2.18 at O2, from −3.25 to −3.09 at Ca and from +6.20 to +7.04 at Mo1. An NQR line leaves out the hyperfine field of that order, which would split it.", "Where the asymmetry is near 1, Vzz's sign and axis say little.", "The remaining notes are on the crystal's structure and ground state.", "Started from a learned potential's guess instead, DFT relaxes the crystal into another form, with space group C2/c and 12.14 Å³ per atom, which is 4 meV per atom lower.", "The crystal lies 31 meV per atom above another structure of this formula, one from the Materials Project in space group P2_1/c.", "In its magnetic order, a distortion shifts atoms by up to 0.02 Å, which is averaged out in the structure that is given.", "The electrons with a U may settle in several states, and this is the lowest that a search found in this cell."]}, "run_times": {"this_property": ["r²SCAN+U single point with electric field gradients (40 atoms, 96 k-points, spin-polarised): 2.6 min on 16 vCPUs (AMD EPYC).", "r²SCAN+U single point (40 atoms, 96 k-points, spin-polarised): 3.8 min on 16 vCPUs (AMD EPYC).", "Together these used 1.7 vCPU-hours."]}}